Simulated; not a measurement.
{"formula": "RbPuVS4", "space_group": "P2_1/m", "property": "a calculation that gave no result", "of": {"calculation": "an absorption spectrum", "settings": {"gap": "HSE06", "wavelength": 589, "thickness": 500}}, "method": {"name": "an absorption spectrum, for the crystal as relaxed in r²SCAN+rVV10", "program": "dft"}, "notes": ["The remaining notes are on the crystal's structure and ground state.", "A partly filled 5f shell has several states in r²SCAN, and a calculation can end in one that is up to 0.1 eV per atom above the lowest, with another gap and another ranking of the magnetic orders.", "r²SCAN+rVV10 can choose the wrong magnetic order, or give one to a crystal that really has none."], "caution": "The crystal's structure or ground state is in some doubt; see the notes after the results.", "structure": {"cell": {"a": 6.498, "b": 6.543, "c": 8.932, "beta": 108.62}, "sites": [["Rb", "2e", 0.2369, 0.25, 0.4389], ["Pu", "2e", 0.2718, 0.25, 0.9462], ["V", "2e", 0.7203, 0.25, 0.8281], ["S", "2e", 0.9226, 0.25, 0.0723], ["S", "2e", 0.9139, 0.25, 0.6679], ["S", "4f", 0.4917, 0.5077, 0.7916]], "relaxed_in": "r²SCAN+rVV10", "starting_structure": "a calculated one from the Alexandria database"}, "ground_state": {"method": "r²SCAN+rVV10", "program": "dft", "energy_above_hull_meV_per_atom": 58, "magnetic_order": "ferromagnetic", "kind_of_order_is_decided_in_this_method": false}, "notes_on_the_results": {"notes": ["The electrons settled in another state when the spectrum was calculated.", "The remaining notes are on the crystal's structure and ground state.", "The ground state's moments on plutonium are the spins alone, without the orbital moments that spin–orbit coupling brings. The real moments on plutonium, and their order, may be quite different, or they may vanish.", "The magnetic order is undecided, since the states that were compared may fill their orbitals differently.", "Calculated moments can open a gap as narrow as this crystal's in one that is really a metal, as r²SCAN's do in TaSe₂, though a real gap may also be wider."]}, "run_times": {"this_calculation": ["r²SCAN+rVV10 single point with independent-particle optics, stopped by an error (14 atoms, 120 k-points, 100 empty bands, spin-polarised): 1.8 min on 16 vCPUs (Intel Xeon).", "r²SCAN+rVV10 single point with independent-particle optics (14 atoms, 120 k-points, 1 k-point for the optics, 52 empty bands, spin-polarised): 5.4 min on 16 vCPUs (Intel Xeon).", "Together these used 1.9 vCPU-hours."]}}